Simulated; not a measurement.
{"formula": "Er2Au2Sn", "space_group": "P4_2/mnm", "property": "electric field gradients and quadrupole couplings", "method": {"name": "r²SCAN", "program": "our DFT code", "known_error": "These runs use's own PAW data, which differ from the ground state's."}, "notes": ["The gradients are for atoms at rest. Vzz is the tensor's principal value of largest size. A coupling is the size of eQVzz/h, for the isotope's tabulated quadrupole moment Q (Stone, IAEA, INDC(NDS)-0833, 2021). A site's number counts its element's sites in the structure's order.", "Spin–orbit coupling is left out, which can move the gradients at and beside Au and Sn. In our tests it moved some heavy elements' by next to nothing, and Bi's in Bi₂Se₃ by over half.", "In our tests on five metals of lanthanides with 4f in the core, each relaxed in both codes, our DFT code's and VASP's gradients at atoms other than the lanthanide and Pt differed by up to a quarter, and small ones and their asymmetries by more.", "Any hyperfine field from the 4f moments of Er is left out.", "The remaining notes are on the crystal's structure and ground state.", "Er is calculated as trivalent, with its 4f electrons held in the core, so their moment and levels are left out. Its PAW file is pslibrary's, regenerated with an added f projector that was set by agreement with VASP.", "The ground state's values with spin–orbit coupling are our DFT code's without it, plus the changes that VASP finds in r²SCAN, since our DFT code can't add it with our PAW files that hold 4f electrons in the core."], "caution": "Some of these results are doubtful; see the notes after them.", "structure": {"cell": {"a": 7.799, "c": 7.412}, "sites": [["Er", "4f", 0.1578, 0.1578, 0], ["Er", "4g", 0.3177, 0.6823, 0], ["Au", "8j", 0.3719, 0.3719, 0.2237], ["Sn", "4d", 0, 0.5, 0.25]], "relaxed_in": "r²SCAN", "starting_structure": "a measured one from the Crystallography Open Database"}, "values": {"sites": {"Er1": {"Vzz_1e21_V_per_m2": null}, "Er2": {"Vzz_1e21_V_per_m2": null}, "Au": {"Vzz_1e21_V_per_m2": -9.17, "asymmetry": 0.74, "Vzz_axis": "towards a neighbouring Au", "isotope": "197Au", "quadrupole_coupling_size_MHz": 121, "highest_NQR_line_MHz": 65.9}, "Sn": {"Vzz_1e21_V_per_m2": 4.36, "asymmetry": 0.0}}}, "ground_state": {"method": "r²SCAN", "program": "our DFT code", "energy_above_hull_meV_per_atom": 38, "magnetic_order_without_4f_moments": "none"}, "notes_on_the_results": {"notes": ["In 10²¹ V/m², Vzz comes out as +14.0 (asymmetry 0.88) at Er1 and −15.6 (asymmetry 0.83) at Er2. That isn't given as a value, since the 4f electrons are frozen as a round shell, which leaves out their own gradient.", "At Au, a coarser mesh of k-points changes the gradient by 6%.", "By Löwdin's projections in our DFT code, Au's d orbitals hold 9.55 electrons, and dxy + dx²−y² − (dxz + dyz)/2 − dz² is +0.01, with z along the axis of Vzz. These counts move charge from anions to cations, so they compare only between sites with like neighbours, and to about 0.03 electron. A positive imbalance makes Vzz more positive, but uneven p orbitals, which aren't counted, often outweigh it.", "The gradient at Au is less sure than the known error says. Those of linear gold(I) were 11 to 38% too small, and those of square-planar gold(III) up to 1.9 mm/s off, most of all where the measured one is near zero.", "At Sn, a coarser mesh of k-points may change the gradient by up to a quarter, or by 0.04 × 10²¹ V/m² where it is small.", "Where the asymmetry is near 1, Vzz's sign and axis say little."]}, "run_times": {"this_property": ["Our DFT code, r²SCAN single point with electric field gradients (20 atoms, 384 k-points): 3.8 min on 4 vCPUs (Intel Xeon).", "Our DFT code, r²SCAN single point with electric field gradients on a coarser k-mesh as a check (20 atoms, 200 k-points): 78 s on 4 vCPUs (Intel Xeon).", "Our DFT code, r²SCAN single point (20 atoms, 200 k-points): 28 s on 16 vCPUs (AMD EPYC).", "Together these used 28 vCPU-minutes."]}}